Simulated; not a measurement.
{"subject": "a clean grain boundary", "material": "Hf (hcp)", "boundary": "(30-31)[1-210] symmetric tilt boundary", "method": "Plane-wave PAW DFT in our DFT code, at 0 K, without vibrations or spin–orbit coupling. The cell is a periodic bicrystal of 60 atoms, with two equivalent boundaries about 14 Å apart. r²SCAN relaxed its atoms (to 0.01 eV/Å, from a shaken start in place of the program's test for saddles) and its third vector, with the other two held at r²SCAN's bulk lattice. The boundary's energy is the bicrystal's excess over the perfect crystal, on the same k-points in the plane. The work of separation is the energy to part one boundary into two faces in the same repeat, so it has no plastic work and no larger reconstruction. The faces are as the cut leaves them, and may keep part of the boundary. r²SCAN relaxed the faces on a coarser mesh, and their energy is on the bicrystal's. The values in PBEsol and RPBE are single points on r²SCAN's structures, scaled evenly to each method's own bulk volume. The bicrystal's mesh has 72 k-points, a Gaussian smearing of 0.15 eV is extrapolated to none, and the smooth cutoff's middle is 450 eV in r²SCAN, 450 eV in PBEsol and 450 eV in RPBE. The search for lower electronic states was on for these energies.", "search": "Potentials only proposed the structures. 2,584 trials, many with annealing, varied the grains' slide and the boundary's number of atoms, in repeats of up to 2 coincidence cells. Most ran on the learned potential NEP89, and the learned potential PET-MAD ranked the best. The first two searches, which were independent, ended on the same energy. r²SCAN relaxed 4 candidates, and this is the lowest that ended soundly, or the simplest within 0.003 J/m² plus 0.7% of it. The cut is the weakest that the potential found among 42 flat and wavy ones, with the two weakest compared in r²SCAN.", "lab_check": "This sort missed its lab check, of clean boundaries in metals. The median of three of our higher-energy boundaries stood for a polycrystal. The energies were measured hot, and ours are at 0 K. Works of separation are unchecked.", "our_tests": "These are of samples from all our crystals. Of 62 boundaries searched again, about three times as long and from other seeds, 4 fell by 3 to 5% in energy and no other by over 1%. In 30, grains 1.7 times as thick changed the energy by 1.3% on average (at most 6.5%), and the excess volume by 0.03 Å (10% of its mean). Relaxing 13 again, with no symmetry and the program's own tolerances and test for saddles, left 12 within 0.5%, while one grain of the other transformed. On six, VASP's r²SCAN was within 3% of our DFT code's in the work of separation, and in the energy within 4%, or 0.003 J/m² for a twin of 0.02.", "geometry": {"relation": "The upper grain is the lower one turned by 180° about the boundary's normal.", "disorientation_deg": 21, "lower_grain's_directions": {"x": "[1-210]", "y": "[10-1-6]"}, "r²SCAN_lattice_constants_A": [3.198, 3.198, 5.047], "in_series": ["symmetric tilt about [1-210], at 159° (the tilt angle, which is 0° on (0001))", "twins by 180° about the boundary's normal"]}, "boundary_energy_J_m2": {"r²SCAN": 0.785, "PBEsol": 0.721, "RPBE": 0.713}, "work_of_separation_J_m2": {"r²SCAN": 3.41, "PBEsol": 3.5, "RPBE": 2.91}, "agreement": "The methods agree on the sign of the boundary's energy, and span 9% of r²SCAN's value. The methods agree on the sign of the work of separation, and span 17% of r²SCAN's value.", "r²SCAN_plain_faces": {"about": "r²SCAN relaxed the perfect crystal's slab, 14 Å thick or more and in its smallest repeat, at the flat cut on this plane that the potential found weakest. Where the grains' planes differ, it's the mean of their two slabs. The work to those faces is the work of that cleaving less the boundary's energy.", "work_of_cleaving_the_perfect_crystal_J_m2": 4.08, "work_of_separation_to_those_faces_J_m2": 3.29}, "r²SCAN_form": {"about": "A bond joins atoms within 3.84 Å. An atom is disturbed if its nearest shells, of twelve or more atoms, lie, as a root mean square, over a tenth of the shortest bond from their places in either grain. A hole's radius is the distance from its middle to the nearest nucleus. Counts are for one boundary.", "excess_volume_A3_per_A2": 0.18, "repeat_in_coincidence_cells": 1, "repeat's_area_A2": 49.2, "the_boundary's_plane_is": "no mirror or glide plane", "disturbed_atoms_per_nm2": 26.4, "net_bonds_missing_per_nm2": 4.1, "bonds_cut_in_separation_per_nm2": 34.5, "shortest_distances_A": {"bicrystal": {"Hf–Hf": 2.78}, "bulk": {"Hf–Hf": 3.13}}, "roomiest_hole's_radius_A": {"bicrystal": 2.44, "bulk": 2.24}}, "r²SCAN_sites": {"about": "The 12 most disturbed of the boundary's unlike sites, and then the bulk's.", "columns": ["element", "height_over_the_boundary_A", "in_each_repeat", "bonds", "shortest_bond_A", "mean_bond_A", "voronoi_volume_A3"], "rows": [["Hf", -0.11, 1, 12, 2.94, 3.19, 22.8], ["Hf", 1.68, 1, 12, 3.02, 3.28, 25.3], ["Hf", 1.49, 1, 12, 2.94, 3.14, 21.8], ["Hf", 0.97, 1, 10, 2.94, 3.05, 21.9], ["Hf", -0.93, 1, 11, 2.78, 3.11, 21.7], ["Hf", -3.67, 1, 11, 2.78, 3.13, 22.0], ["Hf", 2.82, 1, 11, 2.93, 3.09, 21.4], ["Hf", -1.6, 1, 11, 3.08, 3.18, 23.8], ["Hf", -1.7, 1, 13, 2.98, 3.28, 24.0], ["Hf", 0.13, 1, 12, 2.98, 3.17, 22.4], ["Hf", -1.55, 1, 11, 2.99, 3.09, 21.9], ["Hf", -2.87, 1, 13, 3.13, 3.24, 23.4], ["Hf", "bulk", null, 12, 3.13, 3.16, 22.4]]}, "r²SCAN_other_forms": [{"repeat_in_coincidence_cells": 1, "boundary_energy_J_m2": 0.825, "excess_volume_A3_per_A2": 0.22}, {"repeat_in_coincidence_cells": 1, "boundary_energy_J_m2": 0.836, "excess_volume_A3_per_A2": 0.16}], "r²SCAN_structure": {"about": "The relaxed bicrystal, in Cartesian Å. One boundary lies at z = 13.80, and the other at about 0.", "cell": [[3.198, 0.0, 0.0], [-1.599, 15.391, 0.0], [0.0, 0.0, 27.609]], "atoms": ["Hf -0.80 14.30 0.13", "Hf 2.40 1.34 0.97", "Hf 0.80 11.76 1.30", "Hf -0.80 8.95 1.49", "Hf 2.40 4.28 1.68", "Hf 0.80 6.74 2.82", "Hf 0.80 14.56 2.96", "Hf 0.80 1.88 3.50", "Hf 0.80 9.59 4.07", "Hf -0.80 12.22 4.23", "Hf 0.80 4.59 4.80", "Hf 2.40 7.27 5.45", "Hf -0.80 15.01 5.67", "Hf 2.40 2.30 6.22", "Hf -0.80 10.09 6.74", "Hf 0.80 12.73 7.01", "Hf 2.40 5.08 7.52", "Hf 0.80 7.80 8.14", "Hf 2.40 0.16 8.42", "Hf 0.80 2.79 8.97", "Hf 0.80 10.55 9.49", "Hf -0.80 13.24 9.70", "Hf 0.80 5.50 10.14", "Hf -0.80 8.21 10.94", "Hf 0.80 0.72 11.17", "Hf 2.40 3.45 12.10", "Hf -0.80 11.08 12.20", "Hf 0.80 13.78 12.26", "Hf 0.80 5.98 12.88", "Hf 0.80 8.91 13.70", "Hf 2.40 1.09 13.93", "Hf -0.80 14.05 14.78", "Hf 0.80 3.63 15.11", "Hf 2.40 6.44 15.30", "Hf -0.80 11.11 15.48", "Hf 0.80 8.65 16.62", "Hf 0.80 0.83 16.76", "Hf 0.80 13.51 17.31", "Hf 0.80 5.80 17.88", "Hf 2.40 3.17 18.04", "Hf 0.80 10.80 18.60", "Hf -0.80 8.12 19.25", "Hf 2.40 0.38 19.47", "Hf -0.80 13.09 20.03", "Hf 2.40 5.30 20.54", "Hf 0.80 2.66 20.82", "Hf -0.80 10.31 21.33", "Hf 0.80 7.59 21.94", "Hf -0.80 15.23 22.23", "Hf 0.80 12.60 22.77", "Hf 0.80 4.84 23.29", "Hf 2.40 2.15 23.51", "Hf 0.80 9.89 23.94", "Hf 2.40 7.18 24.74", "Hf 0.80 14.67 24.98", "Hf -0.80 11.94 25.91", "Hf 2.40 4.31 26.01", "Hf 0.80 1.61 26.06", "Hf 0.80 9.41 26.68", "Hf 0.80 6.48 27.50"]}, "notes_on_the_results": {"doubts": ["In r²SCAN and RPBE the cleaved cell is spin-polarised."]}, "run_times": ["search for the boundary's low forms, on the learned potential NEP89 (in LAMMPS) and the learned potential PET-MAD, 2 runs: 337 to 373 s each on 16 vCPUs (Intel Xeon).", "r²SCAN relaxation of the bulk, in our DFT code (2 atoms): 24 s on 16 vCPUs (AMD EPYC).", "r²SCAN relaxation of one form of the boundary, with single points of it and of the perfect crystal, in our DFT code, 4 runs (58 to 64 atoms): 670 to 877 s each on 16 vCPUs (AMD EPYC 9755, Intel Xeon 6975P-C).", "r²SCAN single points of the bicrystal and the perfect crystal, in our DFT code (60 atoms): 3,460 s on 16 vCPUs (Intel Xeon).", "search for the weakest cut, on the learned potential PET-MAD (60 atoms): 50 s on 16 vCPUs (AMD EPYC).", "r²SCAN relaxation and single point of the cleaved cell, in our DFT code, 2 runs (60 atoms): 20,356 to 32,719 s each on 16 vCPUs (AMD EPYC, Intel Xeon).", "PBEsol relaxation of the bulk, in our DFT code (2 atoms): 19 s on 16 vCPUs (AMD EPYC).", "PBEsol single points of the bicrystal and the perfect crystal, in our DFT code (60 atoms): 40 s on one H100.", "PBEsol single point of the cleaved cell, in our DFT code (60 atoms): 48 s on one H100.", "RPBE relaxation of the bulk, in our DFT code (2 atoms): 31 s on 16 vCPUs (Intel Xeon).", "RPBE single points of the bicrystal and the perfect crystal, in our DFT code (60 atoms): 45 s on one H100.", "RPBE single point of the cleaved cell, in our DFT code (60 atoms): 135 s on one H100.", "r²SCAN single points of the bicrystal and the perfect crystal, in our DFT code, 2 runs (58 to 64 atoms): 88 to 112 s each on one H100.", "search for the perfect crystal's weakest flat cut, on the learned potential PET-MAD (32 atoms): 19 s on 8 vCPUs (AMD EPYC).", "r²SCAN relaxation and single point of the cleaved cell, in our DFT code (32 atoms): 170 s on one H100."]}